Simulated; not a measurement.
{"formula": "LiYF4", "space_group": "I4_1/a", "property": "a first look at the phonon spectrum and its stability", "method": {"name": "harmonic phonons in a learned potential, starting from the crystal as relaxed in r²SCAN", "program": "the learned potential PET-OMAD", "settings": {"potential": "PET-OMAD"}, "run_in": "PET-OMAD", "by_quantity": ["standard entropy: PET-OMAD, harmonic, on a structure that the potential relaxed and DFT didn't, at 298 K", "heat capacity: PET-OMAD, harmonic, at constant volume, on a structure that the potential relaxed and DFT didn't, at 298 K", "highest phonon at Γ without LO–TO splitting: PET-OMAD, harmonic, on a structure that the potential relaxed and DFT didn't"], "in_general": "The potential, and not DFT, relaxes the crystal. Force constants come from moving each atom in a supercell. A potential has no electric fields or spins, so the LO–TO splitting is missing. In PET-MAD, 14 of 217 non-magnetic crystals known at room temperature have imaginary modes, and nine in ten of the stable ones' entropies lie within 8% of measured ones (CRC Handbook; Robie and Hemingway, 1995). The potential gives the forces, and no DFT is run. Our own scripts relax the crystal, and find the force constants and frequencies at the calculated wavevectors. phonopy interpolates, and the scripts sum over its modes."}, "notes": ["Dispersion: every mode's frequency in cm⁻¹ along three lines from Γ, in the reciprocal axes of the conventional cell, up to the wave that doubles the primitive cell. A point with * is interpolated."], "values": {"has_no_imaginary_phonon_by_a_learned_potential": true, "lowest_optical_phonon_at_Γ_(negative_if_imaginary)_by_a_learned_potential_in_cm⁻¹": 136, "highest_phonon_at_Γ_without_the_LO_shift_by_a_learned_potential_in_cm⁻¹": 455, "lowest_phonon_among_the_waves_that_double_the_cell_(negative_if_imaginary)_by_a_learned_potential_in_cm⁻¹": 62, "most_imaginary_phonon_(negative_or_0_if_there_is_none)_by_a_learned_potential_in_cm⁻¹": 0, "top_of_the_phonon_spectrum_by_a_learned_potential_in_cm⁻¹": 552, "mean_phonon_frequency_by_a_learned_potential_in_cm⁻¹": 283, "ratio_of_the_lowest_phonon_gap's_upper_edge_to_its_lower_(1_if_there_is_no_gap)_by_a_learned_potential": 1.05, "zero-point_energy_by_a_learned_potential_in_meV_per_atom": 52.6, "vibrational_entropy_at_298_K_by_a_learned_potential_in_J/(K·mol_of_atoms)": 22.2, "harmonic_heat_capacity_at_298_K_by_a_learned_potential_in_J/(K·mol_of_atoms)": 21.0}, "structure": {"origin_choice": 2, "cell": {"a": 5.158, "c": 10.728}, "sites": [["Li", "4a", 0, 0.25, 0.125], ["Y", "4b", 0, 0.25, 0.625], ["F", "16f", 0.1636, 0.0306, 0.7941]], "relaxed_in": "r²SCAN", "starting_structure": "a measured one from the Crystallography Open Database"}, "notes_on_the_results": {"notes": ["Harmonic phonons in the learned potential PET-OMAD, which learned PBEsol, from moving each atom in a supercell at least 10 Å across. The potential itself relaxed the crystal, to 11.81 Å³ per atom, and every value here is for that structure, which DFT didn't relax. The potential has no electric fields, so a polar insulator's LO–TO splitting is missing, and the top of its spectrum may be too low.", "Stability: no mode is imaginary at the wavevectors that were calculated, and the interpolation finds none between them, though it can miss a weak instability to a uniform strain.", "At Γ the optical modes are at 136 (×2), 142, 148 (×2), 170, 194 (×2), 195, 228, 236, 247, 253, 285 (×2), 315 (×2), 321 (×2), 325, 349, 349, 359, 363 (×2), 371, 420, 421, 430 (×2), 442 and 455 (×2) cm⁻¹. The whole spectrum's top is 552 cm⁻¹.", "On the zone's boundary, where a wave doubles the cell, the lowest mode at each point is 62 cm⁻¹ at q = (1/2, 0, 1/2), 71 cm⁻¹ at q = (0, 0, 1) and 82 cm⁻¹ at q = (1/2, 1/2, 0). The softest has 50% of its kinetic energy on F and 47% on Y, and moves the atoms mostly perpendicular to c. F moves furthest. Here q is in the reciprocal axes of the conventional cell.", "Branches, with each element's share of their kinetic energy: 14 from 0 to 236 cm⁻¹ (66% F, 31% Y); 22 from 247 to 552 cm⁻¹ (67% F, 25% Li). The gap between them is 11 cm⁻¹ wide, and the frequency of its upper edge is 1.05 times that of its lower edge.", "The mean frequency is 283 cm⁻¹. By element it is 385 for Li, 197 for Y and 279 for F. At 298 K the root-mean-square displacement along one axis, averaged over all directions, is 0.115 Å for Li, 0.077 Å for Y and 0.108 Å for F.", "The zero-point energy is 52.6 meV per atom, and the vibrational free energy, with it, is 22 meV per atom at 298 K, −75 at 600 K and −260 at 1000 K. At 298 K the entropy is 22.2 and the heat capacity at constant volume 21.0 J/(K·mol of atoms), which is 84% of 3R. These leave out anharmonicity, thermal expansion and any part of the electrons or spins.", "Along (ζ, 0, 0), ζ = 0: 0 (×3), 136 (×2), 142, 148 (×2), 170, 194 (×2), 195, 228, 236, 247, 253, 285 (×2), 315 (×2), 321 (×2), 325, 349, 349, 359, 363 (×2), 371, 420, 421, 430 (×2), 442, 455 (×2); ζ = 1/2*: 66, 80, 113, 122, 123, 139, 166, 172, 182, 183, 196, 215, 223, 224, 257, 258, 286, 287, 297, 311, 321, 330, 341, 345, 345, 351, 352, 377, 384, 406, 419, 438, 443, 445, 494, 545; ζ = 1: 71 (×2), 99 (×2), 139 (×2), 165 (×2), 176 (×2), 183 (×2), 231 (×2), 254 (×2), 275 (×2), 311 (×2), 311 (×2), 341 (×2), 365 (×2), 368 (×2), 415 (×2), 436 (×2), 459 (×2), 510 (×2).", "Along (ζ, ζ, 0), ζ = 0: as above; ζ = 1/4*: 57, 70, 93, 134, 140, 142, 148, 160, 184, 186, 190, 206, 208, 216, 261, 262, 286, 289, 304, 314, 315, 324, 336, 347, 349, 351, 363, 384, 393, 405, 416, 424, 452, 457, 469, 486; ζ = 1/2: 82 (×2), 113 (×2), 134 (×2), 157 (×2), 178 (×2), 204 (×2), 214 (×2), 264 (×2), 295 (×2), 305 (×2), 316 (×2), 351 (×2), 363 (×2), 373 (×2), 392 (×2), 413 (×2), 460 (×2), 490 (×2).", "Along (0, 0, ζ), ζ = 0: as above; ζ = 1/2*: 49 (×2), 103, 109 (×2), 156, 162 (×2), 172, 173 (×2), 216, 220, 230, 256, 270, 280 (×2), 284, 310 (×2), 336 (×2), 341, 359, 363 (×2), 389, 398, 411, 427, 434 (×2), 457 (×2), 499; ζ = 1: 71 (×2), 99 (×2), 139 (×2), 165 (×2), 176 (×2), 183 (×2), 231 (×2), 254 (×2), 275 (×2), 311 (×2), 311 (×2), 341 (×2), 365 (×2), 368 (×2), 415 (×2), 436 (×2), 459 (×2), 510 (×2)."]}, "run_times": {"this_calculation": ["The learned potential PET-OMAD, relaxation, and finite-displacement phonons in a supercell (96 atoms, 72 displacements): 34 s on 4 vCPUs (AMD EPYC).", "phonopy, phonon spectrum and thermal properties from given force constants (12 atoms): 3 s on 4 vCPUs (Intel Xeon).", "phonopy, phonon dispersion from given force constants (12 atoms): 2 s on 4 vCPUs (Intel Xeon).", "Together these used 2.6 vCPU-minutes."]}}